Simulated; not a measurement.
{"formula": "BaMnGe2Cl8", "space_group": "P-1", "property": "electric field gradients and quadrupole couplings", "method": {"name": "r²SCAN+U+rVV10 (U = 1.7 eV on Mn)", "program": "dft", "known_error": "In our tests on 74 crystals, none a known magnet or with a U, 83 quadrupole couplings lay typically 10% from the measured ones, but small ones can be far off, and in four salts with nearly degenerate d orbitals Fe's Mössbauer splittings were mostly 1.6 to 3 times too large."}, "notes": ["The gradients are for atoms at rest. Vzz is the tensor's principal value of largest size. A coupling is the size of eQVzz/h, for the isotope's tabulated quadrupole moment Q (Stone, IAEA, INDC(NDS)-0833, 2021). A site's number counts its element's sites in the structure's order.", "The gradients are those of the magnetic state, whose order, uneven filling of the orbitals or slight distortion can give a site a gradient or an asymmetry that the structure's symmetry forbids. Where it makes a site's atoms differ, the largest is given. An NQR line leaves out the hyperfine field of that order, which would split it.", "The remaining notes are on the crystal's structure and ground state.", "In our tests on five chlorides and bromides, the gap in r²SCAN with a U was up to 1.5 eV too narrow.", "r²SCAN+U+rVV10 can choose the wrong magnetic order, or give one to a crystal that really has none."], "caution": "The crystal's structure or ground state is in some doubt; see the notes after the results.", "values": {"sites": {"Ba": {"Vzz_1e21_V_per_m2": -9.55, "asymmetry": 0.49, "isotope": "137Ba", "quadrupole_coupling_size_MHz": 54.5, "highest_NQR_line_MHz": 28.3}, "Mn": {"Vzz_1e21_V_per_m2": 5.91, "asymmetry": 0.47, "isotope": "55Mn", "quadrupole_coupling_size_MHz": 47.1, "highest_NQR_line_MHz": 13.6}, "Ge": {"Vzz_1e21_V_per_m2": -11.3, "asymmetry": 0.24, "isotope": "73Ge", "quadrupole_coupling_size_MHz": 53.7, "highest_NQR_line_MHz": 8.91}, "Cl1": {"Vzz_1e21_V_per_m2": 10.7, "asymmetry": 0.33, "Vzz_axis": "towards a neighbouring Ge", "isotope": "35Cl", "quadrupole_coupling_size_MHz": 21.2, "highest_NQR_line_MHz": 10.8}, "Cl2": {"Vzz_1e21_V_per_m2": -6.84, "asymmetry": 0.79, "Vzz_axis": "at 83° to its shortest bond (to Mn)", "isotope": "35Cl", "quadrupole_coupling_size_MHz": 13.5, "highest_NQR_line_MHz": 7.43}, "Cl3": {"Vzz_1e21_V_per_m2": 8.42, "asymmetry": 0.71, "Vzz_axis": "at 14° to its shortest bond (to Ge)", "isotope": "35Cl", "quadrupole_coupling_size_MHz": 16.6, "highest_NQR_line_MHz": 8.99}, "Cl4": {"Vzz_1e21_V_per_m2": 14.0, "asymmetry": 0.34, "Vzz_axis": "towards a neighbouring Ge", "isotope": "35Cl", "quadrupole_coupling_size_MHz": 27.6, "highest_NQR_line_MHz": 14.1}}}, "structure": {"cell": {"a": 5.705, "b": 7.313, "c": 8.251, "alpha": 81.71, "beta": 84.59, "gamma": 72.38}, "sites": [["Ba", "1a", 0, 0, 0], ["Mn", "1b", 0, 0, 0.5], ["Ge", "2i", 0.4012, 0.3475, 0.6736], ["Cl", "2i", 0.0023, 0.2903, 0.6682], ["Cl", "2i", 0.2078, 0.7518, 0.7165], ["Cl", "2i", 0.3743, 0.9975, 0.3184], ["Cl", "2i", 0.3875, 0.2935, 0.9567]], "relaxed_in": "r²SCAN+U+rVV10 (U = 1.7 eV on Mn)", "starting_structure": "a calculated one from the Alexandria database"}, "ground_state": {"method": "r²SCAN+U+rVV10", "program": "dft", "energy_above_hull_meV_per_atom": 58, "magnetic_order": "ferromagnetic", "kind_of_order_is_decided_in_this_method": false}, "notes_on_the_results": {"notes": ["By Löwdin's projections, Cl1's p orbital along the axis of Vzz holds 1.66 electrons, and the two across it 1.89 each on average; Cl3's p orbital along the axis of Vzz holds 1.70 electrons, and the two across it 1.88 each on average; Cl4's p orbital along the axis of Vzz holds 1.60 electrons, and the two across it 1.89 each on average. These counts move charge from anions to cations, so they compare only between sites with like neighbours, and to about 0.03 electron. In our tests such counts followed large changes of a gradient, but not always those of about 10%.", "The remaining notes are on the crystal's structure and ground state.", "The magnetic order is undecided, since the lowest states are too close to rank with confidence.", "The gap depends on the order: in r²SCAN+U+rVV10 and on the same k-points, another state, with opposed spins and no net moment, has a gap that is 0.05 eV wider."]}, "run_times": {"this_property": ["r²SCAN+U+rVV10 single point with electric field gradients (12 atoms, 144 k-points, spin-polarised): 80 s on 16 vCPUs (Intel Xeon).", "r²SCAN+U+rVV10 single point (12 atoms, 144 k-points, spin-polarised): 71 s on 16 vCPUs (Intel Xeon).", "Together these used 40 vCPU-minutes."]}}